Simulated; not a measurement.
{"formula": "SrBiBS4", "space_group": "C2/m", "property": "Seebeck coefficient against doping and temperature", "of": {"carriers": "holes"}, "method": {"name": "Boltzmann equation at a constant relaxation time, on r²SCAN's bands with spin–orbit coupling and without rVV10", "program": "The DFT code and BoltzTraP2 26.3.1", "known_error": "In our only tests with gaps over 1 eV in r²SCAN, on three oxides and TiCoSb, whose gaps reach 2.2 eV, it fell short of all 14 measured coefficients, typically by a third."}, "notes": ["BoltzTraP2 interpolated the bands from 435 k-points that symmetry leaves distinct, and misses further points near the edges by about 1 meV.", "Each mass is that of one parabolic band with as many holes and the same conductivity or Seebeck coefficient.", "The values without an axis are for grains of all orientations side by side. In so low a symmetry the axes are the conductivity's principal ones, which are found anew at each doping and temperature.", "While one sign of carrier conducts, the coefficient depends on how the relaxation time changes with energy, and not on its length. The second set of values has scattering in proportion to the density of states, which in doped crystals missed measurements by more, nearly always falling short, and sometimes had the wrong sign.", "The highest power factor is sought among the dopings of 10¹⁷ to 10²¹ per cm³ that give the coefficient the carriers' own sign, and leave the Fermi level within 0.5 eV of the gap.", "Doping only moves the Fermi level in the static crystal's bands, which is crude at 10²¹ per cm³. Phonon drag and polarons are left out, and whether the crystal can be so doped or so heated isn't calculated.", "The remaining notes are on the crystal's structure and ground state.", "Without spin–orbit coupling, the gap in r²SCAN+rVV10 of a compound of Pb, Bi or Po can be far wider than the real one, as it is in PbTe and Bi₂Te₃.", "With spin–orbit coupling a gap in r²SCAN+rVV10 is usually too narrow, so it needn't be nearer the real one than the gap without."], "caution": "Some of these results are doubtful; see the notes after them.", "values": {"net_doping_per_cm3": [1e+18, 1e+19, 1e+20, 1e+21], "seebeck_coefficient_microvolt_per_K": {"300 K": [496, 300, 129, 35], "600 K": [595, 398, 210, 69], "900 K": [654, 457, 263, 98]}, "seebeck_coefficient_with_scattering_by_density_of_states_microvolt_per_K": {"300 K": [432, 239, 74, -19], "600 K": [526, 329, 142, 1], "900 K": [584, 386, 193, 27]}, "seebeck_coefficient_by_axis_microvolt_per_K": {"best conducting": {"300 K": [498, 302, 131, 27], "600 K": [595, 398, 209, 57], "900 K": [649, 451, 257, 84]}, "second": {"300 K": [492, 297, 124, 40], "600 K": [591, 394, 206, 74], "900 K": [654, 456, 264, 104]}, "third": {"300 K": [498, 303, 133, 87], "600 K": [618, 421, 238, 139], "900 K": [706, 508, 319, 165]}}, "conductivity_over_relaxation_time_1e18_per_ohm_m_s": {"300 K": [0.038, 0.37, 3.3, 19], "600 K": [0.029, 0.29, 2.7, 17], "900 K": [0.022, 0.22, 2.1, 14]}, "conductivity_over_relaxation_time_by_axis_1e18_per_ohm_m_s": {"best conducting": {"300 K": [0.07, 0.69, 6.3, 35], "600 K": [0.055, 0.55, 5.1, 30], "900 K": [0.041, 0.41, 3.9, 25]}, "second": {"300 K": [0.037, 0.37, 3.2, 17], "600 K": [0.028, 0.28, 2.6, 15], "900 K": [0.021, 0.21, 2.0, 13]}, "third": {"300 K": [0.0057, 0.057, 0.51, 3.5], "600 K": [0.0048, 0.048, 0.46, 4.0], "900 K": [0.0044, 0.043, 0.43, 4.0]}}, "undoped_seebeck_coefficient_microvolt_per_K": {"900 K": -235}, "undoped_seebeck_coefficient_with_scattering_by_density_of_states_microvolt_per_K": {"900 K": 217}, "undoped_seebeck_coefficient_by_axis_microvolt_per_K": {"best conducting": {"900 K": -448}, "second": {"900 K": 930}, "third": {"900 K": -26}}, "undoped_conductivity_over_relaxation_time_1e18_per_ohm_m_s": {"900 K": 0.00043}, "undoped_conductivity_over_relaxation_time_by_axis_1e18_per_ohm_m_s": {"best conducting": {"900 K": 0.001}, "second": {"900 K": 0.00018}, "third": {"900 K": 6.9e-05}}, "undoped_carriers_of_each_sign_per_cm3": {"900 K": 7800000000000000.0}, "fermi_level_below_the_valence_band_top_eV": {"300 K": [-0.08, -0.02, 0.06, 0.25], "600 K": [-0.23, -0.11, 0.02, 0.22], "900 K": [-0.41, -0.23, -0.05, 0.19]}, "conductivity_mass_in_electron_masses": {"300 K": [0.75, 0.76, 0.84, 1.5], "600 K": [0.96, 0.97, 1.0, 1.7], "900 K": [1.3, 1.3, 1.3, 2.0]}, "seebeck_mass_in_electron_masses": {"300 K": [1.0, 1.0, 1.1, 1.2], "600 K": [1.1, 1.1, 1.1, 1.2], "900 K": [1.2, 1.2, 1.2, 1.2]}, "highest_power_factor_over_relaxation_time_1e10_W_per_m_K2_s": {"300 K": 5.6, "600 K": 13, "900 K": 18}, "doping_at_that_power_factor_per_cm3": {"300 K": 9e+19, "600 K": 2e+20, "900 K": 3e+20}, "seebeck_coefficient_at_that_power_factor_microvolt_per_K": {"300 K": 139, "600 K": 160, "900 K": 172}, "gap_of_these_bands_eV": 1.67}, "structure": {"cell": {"a": 14.269, "b": 6.168, "c": 7.489, "beta": 102.11}, "sites": [["Sr", "4i", 0.1836, 0, 0.1862], ["Bi", "4i", 0.4605, 0, 0.2421], ["B", "4i", 0.1058, 0, 0.6533], ["S", "4i", 0.0343, 0, 0.8241], ["S", "4i", 0.3383, 0, 0.9432], ["S", "8j", 0.1411, 0.2518, 0.5661]], "relaxed_in": "r²SCAN+rVV10", "starting_structure": "a calculated one, made by putting other elements into a structure from the Materials Project or the Crystallography Open Database and relaxing it with the learned potential PET-OMat"}, "ground_state": {"method": "r²SCAN+rVV10", "program": "dft", "energy_above_hull_meV_per_atom": 19, "magnetic_order": "none"}, "notes_on_the_results": {"notes": ["The bands have a gap of 1.67 eV, against a gap of 1.97 eV without spin–orbit coupling.", "Within 0.3 eV of their top, the valence bands have maxima at the zone-boundary point k = (1, 0, 0) (one valley) and at the zone-boundary point k = (0.5, 0.5, 0) (2 valleys, 0.27 eV lower). Here k is in the reciprocal axes of the conventional cell. Valleys with a barrier of under 15 meV between them count as one.", "The undoped values hang on the gap, and the coefficient above all on the assumption that electrons and holes have the same relaxation time. At 900 K the two sets disagree even in its sign, so the bands alone don't settle it. At 900 K they hold only for a perfect crystal, since a real one's defects can outnumber so few carriers. At 900 K the coefficient can be tens of μV/K off, since the sums count no state over 18 kT from the Fermi level. At 300 and 600 K the gap is too wide for the sums to give them."]}, "run_times": {"this_property": ["r²SCAN single point, 2 runs (14 atoms): 11 s (36 k-points) and 19 s (120 k-points) on 4 vCPUs (AMD EPYC).", "r²SCAN single point with band energies (14 atoms, 36 k-points, bands at 78 k-points): 8 s on 16 vCPUs (AMD EPYC).", "r²SCAN single point with band energies (14 atoms, 36 k-points, bands at 20 k-points): 13 s on 4 vCPUs (AMD EPYC).", "r²SCAN+SOC single point with band energies, 3 runs (14 atoms, 36 k-points): from 27 s (bands at 37 k-points) to 74 s (bands at 172 k-points) on 16 vCPUs (Intel Xeon), summing to 2.8 min.", "BoltzTraP2, band interpolation and Boltzmann transport (14 atoms, 11 bands, 435 irreducible k-points): 5 s on 4 vCPUs (Intel Xeon).", "BoltzTraP2, band interpolation and search for valleys (14 atoms, 11 bands, 435 irreducible k-points): 3 s on 4 vCPUs (Intel Xeon).", "Together these used 50 vCPU-minutes."]}}